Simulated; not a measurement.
{"formula": "C5H8LiNO4", "space_group": "P2_12_12_1", "property": "orbital make-up of the electronic states", "method": {"name": "r²SCAN+rVV10, with Löwdin's projections of the states", "program": "our DFT code", "known_error": "In our tests on 61 crystals, our DFT code and VASP agreed within 0.05 eV on a centre and 1 point on a share nine times in ten, but another choice of orbitals often changes a share by 10 to 60% of itself, and typically moves a centre by 0.1 eV, or by 0.3 for an early metal's d and 0.7 for a metal's p."}, "notes": ["Our DFT code projects the states on free atoms' orbitals, made orthogonal by Löwdin's method, and our own script averages over energy, so counts and shares are approximate.", "A shell's centre is the mean energy of the middle 80% of its filled states, over all its element's atoms, and its marks are the means around their 10% and 90% points. Its count includes its share of the bonds, so a formally empty shell has one too.", "What a shell has below the lowest energy that is counted, as in the 2s bands of N, O and F, is left out, so its count can be short.", "Energies are from the valence-band top, and states are counted down to −12 eV. A shell may have gaps between its marks, so its centre is a mean and needn't be a level. Weight in a distant band can pull a mark far out, and the centre too.", "The shares of the highest filled and the lowest empty state are means over any states that are degenerate with them. Those within 0.3 eV can differ, since a flatter band nearby can outweigh that state.", "The rest of the states lies in shells that aren't named, such as most elements' outer s, or in no orbital, as between the atoms. Most metals' empty p shells aren't projected on, so their neighbours' counts and shares take in part of that weight.", "The remaining notes are on the crystal's structure and ground state.", "Another structure of this formula may hold other molecules, as an isomer does, and then isn't a form of the same compound.", "The gap in r²SCAN+rVV10 is typically 20 to 30% too narrow, by our tests."], "structure": {"cell": {"a": 5.19, "b": 7.972, "c": 15.326}, "sites": [["Li", "4a", 0.046, 0.2068, 0.1564], ["C", "4a", 0.0679, 0.933, 0.9456], ["C", "4a", 0.068, 0.7539, 0.9092], ["C", "4a", 0.0821, 0.2666, 0.6775], ["C", "4a", 0.1556, 0.5157, 0.5998], ["C", "4a", 0.233, 0.8778, 0.1978], ["O", "4a", 0.0385, 0.8446, 0.2435], ["O", "4a", 0.2126, 0.9785, 0.6692], ["O", "4a", 0.2377, 0.3539, 0.8985], ["O", "4a", 0.2379, 0.3504, 0.0782], ["N", "4a", 0.2213, 0.4242, 0.669], ["H", "4a", 0.0518, 0.7738, 0.7672], ["H", "4a", 0.0321, 0.1686, 0.5466], ["H", "4a", 0.0496, 0.9428, 1.0162], ["H", "4a", 0.0748, 0.4017, 0.8782], ["H", "4a", 0.1473, 0.53, 0.2127], ["H", "4a", 0.2402, 1.004, 0.9267], ["H", "4a", 0.2599, 0.7036, 0.8979], ["H", "4a", 0.2221, 0.3395, 0.9615]], "relaxed_in": "r²SCAN+rVV10", "starting_structure": "a measured one from the Crystallography Open Database"}, "values": {"filled_shells": {"C 2p": {"electrons_per_atom": 2.5, "centre_eV": -4.89, "lower_mark_eV": -8.6, "upper_mark_eV": -2.1}, "O 2p": {"electrons_per_atom": 4.8, "centre_eV": -3.05, "lower_mark_eV": -6.9, "upper_mark_eV": -0.6}, "N 2p": {"electrons_per_atom": 3.7, "centre_eV": -4.98, "lower_mark_eV": -9.3, "upper_mark_eV": -0.3}, "H 1s": {"electrons_per_atom": 0.6, "centre_eV": -5.46, "lower_mark_eV": -9.6, "upper_mark_eV": -2.1}}, "shares_within_0.3_eV_of_the_valence_band_top_percent": {"O 2p": 49, "N 2p": 27, "C 2p": 14, "H 1s": 6, "the rest": 4}, "shares_within_0.3_eV_of_the_conduction_band_bottom_percent": {"C 2p": 46, "O 2p": 19, "H 1s": 12, "N 2p": 11, "the rest": 12}, "shares_of_the_highest_filled_state_percent": {"O 2p": 48, "N 2p": 27, "C 2p": 16, "H 1s": 6, "the rest": 3}, "shares_of_the_lowest_empty_state_percent": {"C 2p": 46, "O 2p": 21, "H 1s": 12, "N 2p": 10, "the rest": 12}}, "ground_state": {"method": "r²SCAN+rVV10", "program": "our DFT code", "energy_above_hull_meV_per_atom": 94, "magnetic_order": "none"}, "notes_on_the_results": {"notes": ["The remaining notes are on the crystal's structure and ground state.", "Its volume ends 6% smaller than in the measured structure from which it began. The calculation leaves out thermal and zero-point expansion.", "Another structure of this formula, a measured one (COD 7204677) in space group P1, lies 9 meV per atom below the crystal."]}, "run_times": {"this_property": ["Our DFT code, r²SCAN+rVV10 single point with density of states (76 atoms, 60 k-points, 308-point k-mesh for the density of states): 3.3 min on 16 vCPUs (AMD EPYC)."]}}